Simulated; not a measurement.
{"formula": "PbRuTeO6", "space_group": "P312", "property": "relaxed structure and formation energy", "method": {"name": "r²SCAN", "program": "dft", "known_error": "On oxides and halides in our tests, it missed measured formation enthalpies by 0.07 eV per atom and volumes by 1% on average. Its competing phases and elements may have used any of our builds. Put on one zero, their energies agreed within 0.13 meV per atom in nine of ten, but about one magnetic run in fifty ended in another state."}, "notes": ["A learned potential took the relaxation's first steps, and DFT finished it. No distortion of lower symmetry was looked for, except any that an order of spins or orbitals brings, so the crystal may be unstable against one.", "The values with spin–orbit coupling rest on a further run, with no atom moved and the spins started along c. All the others leave it out. In our tests on four compounds of Pb, formation energies lay 0.12 eV per atom below measured enthalpies on average without the coupling, and 0.03 below with it.", "The hull is built from a list of measured and predicted phases of these elements, in the same method. Most of those were relaxed by a learned potential and then loosely by DFT, which in a few left the potential's cell as it was.", "In our tests the cohesive energies of 22 transition metals missed by 0.4 eV per atom on average, and a compound carries its elements' errors in proportion.", "Without spin–orbit coupling, which lowers free atoms of Tl, Pb, Bi and Po, the cohesive energy is too high.", "The formation energy is relative to fcc Pb, hcp Ru, trigonal Te and O₂ molecules.", "Our list of phases has no other structure of this formula, so none was compared.", "Its gap is called direct or indirect in the zone of the magnetic cell, which is twice as large as the crystal's primitive cell and folds its bands.", "The magnetic orders were compared without spin–orbit coupling, which is strong on Ru, and can change which is lowest.", "r²SCAN can choose the wrong magnetic order, or give one to a crystal that really has none."], "caution": "Some of these results are doubtful; see the notes after them.", "values": {"formation_energy_eV_per_atom": -1.188, "energy_above_hull_meV_per_atom": 5, "cohesive_energy_eV_per_atom": 4.35, "band_gap_eV": 0.53, "gap_is_direct": true, "least_direct_gap_eV": 0.53, "density_g_per_cm3": 6.88, "volume_Å3_per_atom": 14.26, "magnetic_order": "antiferromagnetic", "kind_of_order_is_decided_in_this_method": true, "net_moment_μB_per_formula_unit": 0.0, "formation_energy_with_spin_orbit_eV_per_atom": -1.141, "band_gap_with_spin_orbit_eV": 0.45, "dimensions_of_bonding": 3, "is_polar": false, "nearest_neighbours_Å": {"Te–O": 1.95, "Ru–O": 1.99, "Pb–O": 2.56}, "neighbours": {"Pb": "6 O at 2.56 Å [PbO₆ octahedron, angles 86 to 95°]", "Ru": "6 O at 1.99 Å [RuO₆ octahedron, angles 78 to 98°]", "Te": "6 O at 1.95 Å [TeO₆ octahedron, angles 80 to 98°]", "O": "1 Te at 1.95 Å, 1 Ru at 1.99 Å (Te–O–Ru 101°) and 1 Pb at 2.56 Å"}, "lowest_mixture_of_other_formulas": [{"formula": "PbTeO4", "space_group": "C2/c", "share_of_atoms": 0.667, "formation_energy_eV_per_atom": -1.194, "structure_is_from": "OQMD"}, {"formula": "RuO2", "space_group": "P4_2/mnm", "share_of_atoms": 0.333, "formation_energy_eV_per_atom": -1.193, "structure_is_from": "the Materials Project"}], "energy_above_that_mixture_meV_per_atom": 5}, "structure": {"cell": {"a": 5.259, "c": 5.36}, "sites": [["Pb", "1a", 0, 0, 0], ["Ru", "1d", "1/3", "2/3", 0.5], ["Te", "1f", "2/3", "1/3", 0.5], ["O", "6l", 0.3845, 0.0059, 0.7039]], "relaxed_in": "r²SCAN", "before_relaxation": {"source": "a calculated one from the Alexandria database", "space_group": "P312", "cell": {"a": 5.33, "c": 5.404}, "sites": [["Pb", "1a", 0, 0, 0], ["Ru", "1d", "1/3", "2/3", 0.5], ["Te", "1f", "2/3", "1/3", 0.5], ["O", "6l", 0.3793, 0.0013, 0.7045]]}}, "notes_on_the_results": {"notes": ["Through its 6 O, Pb shares corners with 6 Ru and 6 Te. Through its 6 O, Ru shares edges with 3 Te, and corners with 6 Pb. Through its 6 O, Te shares edges with 3 Ru, and corners with 6 Pb.", "Spin–orbit coupling changes the gap by at most a third, and on average narrows the direct gaps by under a third of the least one, so the bands are taken not to be inverted by it.", "Without a U, the gap in r²SCAN of a compound with moments on an open d shell can be several times too narrow."]}, "run_times": {"relaxation_and_ground_state": ["The learned potential PET-MAD, first guess at the structure, which DFT may not use (9 atoms): 15 s on 4 vCPUs (AMD EPYC).", "r²SCAN single point, 10 runs: from 3 s (9 atoms, 5×5×5 k-mesh, light settings) to 28 s (9 atoms, 384 k-points, spin-polarised) on 4 vCPUs, summing to 1.8 min.", "r²SCAN single point, 3 runs (18 atoms, spin-polarised): from 10 s (96 k-points, light settings) to 13 s (196 k-points) on 16 vCPUs (Intel Xeon), summing to 35 s.", "r²SCAN relaxation (9 atoms, 150 k-points, spin-polarised, 6 steps): 10 s on 16 vCPUs (Intel Xeon).", "r²SCAN single point with band energies, 4 runs (18 atoms, spin-polarised): from 11 s (75 k-points, bands at 12 k-points) to 40 s (196 k-points, bands at 71 k-points) on 16 vCPUs (Intel Xeon), summing to 95 s.", "r²SCAN+SOC single point with band energies, 2 runs (18 atoms, 75 k-points): 24 s (bands at 12 k-points) and 35 s (with a search for the band edges over many further k-points) on 16 vCPUs (Intel Xeon).", "Together these used 61 vCPU-minutes."]}}